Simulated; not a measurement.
{"formula": "Cs3Ir2H9", "space_group": "P6_3/mmc", "property": "relaxed structure and formation energy", "method": {"name": "r²SCAN", "program": "dft", "known_error": "On compounds other than oxides and halides in our tests, it missed measured formation enthalpies by 0.06 eV per atom and volumes by 1.6% on average. Its competing phases and elements may have used any of our builds. Put on one zero, their energies agreed within 0.13 meV per atom in nine of ten, but about one magnetic run in fifty ended in another state."}, "notes": ["A learned potential took the relaxation's first steps, and DFT finished it. No distortion of lower symmetry was looked for, except any that an order of spins or orbitals brings, so the crystal may be unstable against one.", "The values with spin–orbit coupling rest on a further run, with no atom moved. All the others leave it out.", "The hull is built from a list of measured and predicted phases of these elements, in the same method. Most of those were relaxed by a learned potential and then loosely by DFT, which in a few left the potential's cell as it was.", "In our tests the cohesive energies of 22 transition metals missed by 0.4 eV per atom on average, and a compound carries its elements' errors in proportion.", "The formation energy leaves out zero-point energy, which matters with so much hydrogen.", "A label such as Cs1 counts that element's sites, in the structure's order.", "The formation energy is relative to bcc Cs, fcc Ir and H₂ molecules.", "Our list of phases has no other structure of this formula, so none was compared.", "The gap in r²SCAN is typically 20 to 30% too narrow, by our tests."], "structure": {"cell": {"a": 6.289, "c": 15.42}, "sites": [["Cs", "2b", 0, 0, 0.25], ["Cs", "4f", "1/3", "2/3", 0.0879], ["Ir", "4f", "1/3", "2/3", 0.6681], ["H", "6h", 0.5419, 0.0838, 0.25], ["H", "12k", 0.2215, 0.443, 0.5998]], "relaxed_in": "r²SCAN", "before_relaxation": {"source": "a calculated one from the Alexandria database", "space_group": "P6_3/mmc", "cell": {"a": 6.347, "c": 15.593}, "sites": [["Cs", "2b", 0, 0, 0.25], ["Cs", "4f", "1/3", "2/3", 0.0872], ["Ir", "4f", "1/3", "2/3", 0.6686], ["H", "6h", 0.5422, 0.0844, 0.25], ["H", "12k", 0.2213, 0.4426, 0.6004]]}}, "values": {"formation_energy_eV_per_atom": -0.396, "energy_above_hull_meV_per_atom": 0, "cohesive_energy_eV_per_atom": 3.06, "band_gap_eV": 2.6, "gap_is_direct": false, "least_direct_gap_eV": 2.69, "density_g_per_cm3": 4.98, "volume_Å3_per_atom": 18.86, "magnetic_order": "none", "formation_energy_with_spin_orbit_eV_per_atom": -0.394, "band_gap_with_spin_orbit_eV": 2.56, "least_direct_gap_with_spin_orbit_eV": 2.57, "dimensions_of_bonding": 3, "is_polar": false, "nearest_neighbours_Å": {"Ir–H": 1.61, "Cs–H": 3.14}, "neighbours": {"Cs1": "12 H (6 at 3.18 and 6 at 3.34 Å) [distorted CsH₁₂ anticuboctahedron]", "Cs2": "12 H (3 at 3.14, 6 at 3.21 and 3 at 3.38 Å)", "Ir": "6 H (3 at 1.61 and 3 at 1.85 Å) [IrH₆ octahedron, uneven bonds, angles 79 to 100°]", "H1": "2 Ir at 1.85 Å (86° apart) and 4 Cs (2 at 3.18 and 2 at 3.38 Å)", "H2": "1 Ir at 1.61 Å and 4 Cs (1 at 3.14, 2 at 3.21 and 1 at 3.34 Å)"}, "shortest_distances_of_other_pairs_Å": {"Ir–Ir": 2.53, "Cs–Ir": 3.84}, "lowest_mixture_of_other_formulas": [{"formula": "Cs2IrH7", "space_group": "Cm", "share_of_atoms": 0.714, "formation_energy_eV_per_atom": -0.376, "structure_is_from": "our own calculations"}, {"formula": "Cs3IrH6", "space_group": "Fm-3m", "share_of_atoms": 0.238, "formation_energy_eV_per_atom": -0.442, "structure_is_from": "OQMD"}, {"formula": "Ir", "share_of_atoms": 0.048}], "energy_above_that_mixture_meV_per_atom": -22}, "notes_on_the_results": {"notes": ["Through its 6 H, Ir shares a face with 1 Ir. That count leaves out Cs.", "The relaxed crystal is itself among the listed phases, one from Alexandria.", "No moments survive from a start with parallel spins.", "The band gap is indirect, from Γ to a point near k = (0.43, 0, 0). The least direct gap lies at a point near k = (0.33, 0, 0). Here k is in the reciprocal axes of the conventional cell."]}, "run_times": {"relaxation_and_ground_state": ["The learned potential PET-MAD, first guess at the structure, which DFT may not use (28 atoms): 18 s on 4 vCPUs (AMD EPYC).", "r²SCAN single point, 3 runs (28 atoms): from 10 s (32 k-points) to 21 s (32 k-points, spin-polarised) on 4 vCPUs (AMD EPYC), summing to 46 s.", "r²SCAN relaxation (28 atoms, 32 k-points, 7 steps): 16 s on 16 vCPUs (Intel Xeon).", "r²SCAN single point with band energies, 2 runs (28 atoms, 32 k-points): 8 s (bands at 28 k-points) and 12 s (bands at 40 k-points) on 16 vCPUs (AMD EPYC).", "r²SCAN+SOC single point with band energies (28 atoms, 32 k-points, bands at 11 k-points): 17 s on 16 vCPUs (AMD EPYC).", "Together these used 18 vCPU-minutes."]}}